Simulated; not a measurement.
{"series": "HfO2 with n Ba on cation sites and n anion vacancies, in a cell of 32 formula units, as a (001) film at 0% strain", "what_changes": "the number n", "about": "These values are gathered from the members' own records, and the series may have further members that aren't given here. A pair of members is compared in the methods that have both. The methods disagree on it if two put it in opposite orders, each by more than any stated margin, and it's otherwise too close to tell if one is within that margin. Signs are counted likewise. A percentage is null where the mean size is within the margin. Agreement between methods doesn't show that they're right.", "quantities": [{"quantity": "the monoclinic (P2₁/c) phase's energy over that of the polar phase in the film's named orientation, in meV per formula unit", "methods_and_checks": ["DFT, from structures that the learned potential PET-MAD proposed. Each semilocal functional has its own relaxations, and any other method is a single point on those of r²SCAN+rVV10. A film is a bulk cell, strained from its own composition's stress-free polar phase. This phase takes its lowest orientation on that plane in r²SCAN+rVV10, while the polar one that it's set against isn't turned. The other methods mostly keep that orientation, which needn't be their lowest. The nearest checks against measurements follow, for r²SCAN+rVV10. The tetragonal phase's energy over the monoclinic's at 0 K, against the heats of that change in hot HfO2 and ZrO2: 28% too high on 2 values (mark 30%); the change is 98% off. This missed our marks. Whether the dopants with which one lab found a high remanent polarisation (Y, La, Sr, Ba, Nd, Sm and Er) favour polar over monoclinic HfO2, at 6.25%, more than those with a low one (Al, Ga, In, Mg, Co and Ni): 42 of 42 pairs go the right way. This met our marks. The order within either group wasn't tested. Which way HfO2's phases move with more Y, Sr, Ba, Mg or Ce, against experiment: 5 of 6 go the right way. This met our marks. The wrong one is Mg's."], "members": [{"member": "n = 0 (Hf32O64)", "r²SCAN+rVV10": -38.9, "r²SCAN": -53.4, "PBEsol": -54.6, "LDA": -44.7, "HSE06": -58.1, "RPA@r²SCAN": -38.0}, {"member": "n = 1 (Hf31BaO63)", "r²SCAN+rVV10": -24.3, "r²SCAN": -37.8, "PBEsol": -38.8, "LDA": -28.9, "HSE06": -42.2}, {"member": "n = 2 (Hf30Ba2O62)", "r²SCAN": 12.7, "PBEsol": 9.9, "LDA": 23.7, "HSE06": 2.6}]}, {"quantity": "the tetragonal (P4₂/nmc) phase's energy over that of the polar phase in the film's named orientation, in meV per formula unit", "methods_and_checks": ["DFT, from structures that the learned potential PET-MAD proposed. Each semilocal functional has its own relaxations, and any other method is a single point on those of r²SCAN+rVV10. A film is a bulk cell, strained from its own composition's stress-free polar phase. This phase takes its lowest orientation on that plane in r²SCAN+rVV10, while the polar one that it's set against isn't turned. The other methods mostly keep that orientation, which needn't be their lowest. The nearest checks against measurements follow, for r²SCAN+rVV10. The tetragonal phase's energy over the monoclinic's at 0 K, against the heats of that change in hot HfO2 and ZrO2: 28% too high on 2 values (mark 30%); the change is 98% off. This missed our marks. Whether the dopants with which one lab found a high remanent polarisation (Y, La, Sr, Ba, Nd, Sm and Er) favour polar over monoclinic HfO2, at 6.25%, more than those with a low one (Al, Ga, In, Mg, Co and Ni): 42 of 42 pairs go the right way. This met our marks. The order within either group wasn't tested. Which way HfO2's phases move with more Y, Sr, Ba, Mg or Ce, against experiment: 5 of 6 go the right way. This met our marks. The wrong one is Mg's."], "members": [{"member": "n = 0 (Hf32O64)", "r²SCAN+rVV10": 85.8, "r²SCAN": 85.9, "PBEsol": 80.2, "LDA": 76.8, "HSE06": 81.2, "RPA@r²SCAN": 83.0}, {"member": "n = 1 (Hf31BaO63)", "note": "Its own record lists a doubt. The cell that is listed as tetragonal is so only on average. It has distorted with the cell's own period, and only 37% of the Hf and Zr that could have eight bonds keep them. An undistorted tetragonal phase would lie higher.", "r²SCAN+rVV10": 77.1, "r²SCAN": 76.2, "PBEsol": 68.2, "LDA": 66.1, "HSE06": 68.8}, {"member": "n = 2 (Hf30Ba2O62)", "note": "Its own record lists a doubt. The cell that is listed as tetragonal is so only on average. It has distorted with the cell's own period, and only 31% of the Hf and Zr that could have eight bonds keep them. An undistorted tetragonal phase would lie higher.", "r²SCAN": 21.0, "PBEsol": 15.2, "LDA": 13.9, "HSE06": 14.9}]}, {"quantity": "the best-oriented polar phase's energy over that of the polar phase in the film's named orientation, in meV per formula unit", "methods_and_checks": ["DFT, from structures that the learned potential PET-MAD proposed. Each semilocal functional has its own relaxations, and any other method is a single point on those of r²SCAN+rVV10. A film is a bulk cell, strained from its own composition's stress-free polar phase. This phase takes its lowest orientation on that plane in r²SCAN+rVV10, while the polar one that it's set against isn't turned. The other methods mostly keep that orientation, which needn't be their lowest. The nearest checks against measurements follow, for r²SCAN+rVV10. The tetragonal phase's energy over the monoclinic's at 0 K, against the heats of that change in hot HfO2 and ZrO2: 28% too high on 2 values (mark 30%); the change is 98% off. This missed our marks. Whether the dopants with which one lab found a high remanent polarisation (Y, La, Sr, Ba, Nd, Sm and Er) favour polar over monoclinic HfO2, at 6.25%, more than those with a low one (Al, Ga, In, Mg, Co and Ni): 42 of 42 pairs go the right way. This met our marks. The order within either group wasn't tested. Which way HfO2's phases move with more Y, Sr, Ba, Mg or Ce, against experiment: 5 of 6 go the right way. This met our marks. The wrong one is Mg's."], "members": [{"member": "n = 0 (Hf32O64)", "r²SCAN+rVV10": 0.0, "r²SCAN": 0.0, "PBEsol": 0.0, "LDA": 0.0, "HSE06": 0.0, "RPA@r²SCAN": 0.0}, {"member": "n = 1 (Hf31BaO63)", "r²SCAN+rVV10": 0.0, "r²SCAN": 0.0, "PBEsol": 0.0, "LDA": 0.0, "HSE06": 0.0}, {"member": "n = 2 (Hf30Ba2O62)", "r²SCAN+rVV10": 0.0, "r²SCAN": 0.0, "PBEsol": 0.0, "LDA": 0.0, "HSE06": 0.0}], "agreement": {"margin": 2.0, "all methods": {"on_each_member's_sign": {"agree": 0, "disagree": 0, "too_close_to_tell": 3}, "on_each_pair's_order": {"agree": 0, "disagree": 0, "too_close_to_tell": 3}}, "r²SCAN against r²SCAN+rVV10": {"on_each_member's_sign": {"agree": 0, "disagree": 0, "too_close_to_tell": 3}, "on_each_pair's_order": {"agree": 0, "disagree": 0, "too_close_to_tell": 3}, "mean_difference": 0.0, "mean_absolute_difference_as_percent_of_the_mean_size": null, "mean_absolute_difference_in_changes_between_members_as_percent_of_their_mean_size": null}, "PBEsol against r²SCAN+rVV10": {"on_each_member's_sign": {"agree": 0, "disagree": 0, "too_close_to_tell": 3}, "on_each_pair's_order": {"agree": 0, "disagree": 0, "too_close_to_tell": 3}, "mean_difference": 0.0, "mean_absolute_difference_as_percent_of_the_mean_size": null, "mean_absolute_difference_in_changes_between_members_as_percent_of_their_mean_size": null}, "LDA against r²SCAN+rVV10": {"on_each_member's_sign": {"agree": 0, "disagree": 0, "too_close_to_tell": 3}, "on_each_pair's_order": {"agree": 0, "disagree": 0, "too_close_to_tell": 3}, "mean_difference": 0.0, "mean_absolute_difference_as_percent_of_the_mean_size": null, "mean_absolute_difference_in_changes_between_members_as_percent_of_their_mean_size": null}, "HSE06 against r²SCAN+rVV10": {"on_each_member's_sign": {"agree": 0, "disagree": 0, "too_close_to_tell": 3}, "on_each_pair's_order": {"agree": 0, "disagree": 0, "too_close_to_tell": 3}, "mean_difference": 0.0, "mean_absolute_difference_as_percent_of_the_mean_size": null, "mean_absolute_difference_in_changes_between_members_as_percent_of_their_mean_size": null}}}, {"quantity": "the polar phase's gap, in eV", "methods_and_checks": ["DFT, from structures that the learned potential PET-MAD proposed. Each semilocal functional has its own relaxations, and any other method is a single point on those of r²SCAN+rVV10. A film is a bulk cell, strained from its own composition's stress-free polar phase. The gap counts a defect's level. The nearest checks against measurements follow. The HSE06 gap, against a film of Hf0.5Zr0.5O2: 6% too high on 1 value (mark 10%). This met our marks."], "members": [{"member": "n = 0 (Hf32O64)", "r²SCAN+rVV10": 4.97, "r²SCAN": 4.98, "PBEsol": 4.38, "LDA": 4.37, "HSE06": 6.14, "G₀W₀@r²SCAN": 6.47}, {"member": "n = 1 (Hf31BaO63)", "r²SCAN+rVV10": 4.5, "r²SCAN": 4.52, "PBEsol": 3.93, "LDA": 3.92, "HSE06": 5.58}, {"member": "n = 2 (Hf30Ba2O62)", "r²SCAN+rVV10": 4.37, "r²SCAN": 4.41, "PBEsol": 3.81, "LDA": 3.78, "HSE06": 5.44}], "agreement": {"margin": 0.03, "all methods": {"on_each_member's_sign": {"agree": 3, "disagree": 0}, "on_each_pair's_order": {"agree": 3, "disagree": 0}}, "r²SCAN against r²SCAN+rVV10": {"on_each_member's_sign": {"agree": 3, "disagree": 0}, "on_each_pair's_order": {"agree": 3, "disagree": 0}, "mean_difference": 0.0233, "mean_absolute_difference_as_percent_of_the_mean_size": 0.5, "mean_absolute_difference_in_changes_between_members_as_percent_of_their_mean_size": 5.0}, "PBEsol against r²SCAN+rVV10": {"on_each_member's_sign": {"agree": 3, "disagree": 0}, "on_each_pair's_order": {"agree": 3, "disagree": 0}, "mean_difference": -0.573, "mean_absolute_difference_as_percent_of_the_mean_size": 12.4, "mean_absolute_difference_in_changes_between_members_as_percent_of_their_mean_size": 5.0}, "LDA against r²SCAN+rVV10": {"on_each_member's_sign": {"agree": 3, "disagree": 0}, "on_each_pair's_order": {"agree": 3, "disagree": 0}, "mean_difference": -0.59, "mean_absolute_difference_as_percent_of_the_mean_size": 12.8, "mean_absolute_difference_in_changes_between_members_as_percent_of_their_mean_size": 3.3}, "HSE06 against r²SCAN+rVV10": {"on_each_member's_sign": {"agree": 3, "disagree": 0}, "on_each_pair's_order": {"agree": 3, "disagree": 0}, "mean_difference": 1.11, "mean_absolute_difference_as_percent_of_the_mean_size": 24.0, "mean_absolute_difference_in_changes_between_members_as_percent_of_their_mean_size": 16.7}}}, {"quantity": "the barrier to uniform reversal by the tetragonal structure, in meV per formula unit", "methods_and_checks": ["DFT, from structures that the learned potential PET-MAD proposed. Each semilocal functional has its own relaxations, and any other method is a single point on those of r²SCAN+rVV10. A film is a bulk cell, strained from its own composition's stress-free polar phase. A barrier is its top over the starting state, so it leaves out the larger climb from any lower structure on the way. Barriers have no measured values. The nearest checks against measurements follow, for r²SCAN+rVV10. The steepest slope of a uniform reversal's energy against its polarisation, on the route where it's least, against the coercive fields along c of (111) HfO2 films with Ce, Y or Zr: 7.7 times as large on 5 values (mark 50%). This missed our marks. Films switch by nuclei and moving walls."], "members": [{"member": "n = 0 (Hf32O64)", "r²SCAN+rVV10": 88.6, "r²SCAN": 87.1, "PBEsol": 82.9, "LDA": 83.2, "HSE06": 83.3, "RPA@r²SCAN": 88.2}, {"member": "n = 1 (Hf31BaO63)", "r²SCAN+rVV10": 78.7, "r²SCAN": 73.4, "PBEsol": 69.9, "LDA": 72.8, "HSE06": 70.5}, {"member": "n = 2 (Hf30Ba2O62)", "note": "No value, as the reversed state relaxed to a structure nearer to the tetragonal phase."}], "agreement": {"margin": 2.0, "all methods": {"on_each_member's_sign": {"agree": 2, "disagree": 0}, "on_each_pair's_order": {"agree": 1, "disagree": 0}}, "r²SCAN against r²SCAN+rVV10": {"on_each_member's_sign": {"agree": 2, "disagree": 0}, "on_each_pair's_order": {"agree": 1, "disagree": 0}, "mean_difference": -3.4, "mean_absolute_difference_as_percent_of_the_mean_size": 4.1, "mean_absolute_difference_in_changes_between_members_as_percent_of_their_mean_size": 38.4}, "PBEsol against r²SCAN+rVV10": {"on_each_member's_sign": {"agree": 2, "disagree": 0}, "on_each_pair's_order": {"agree": 1, "disagree": 0}, "mean_difference": -7.25, "mean_absolute_difference_as_percent_of_the_mean_size": 8.7, "mean_absolute_difference_in_changes_between_members_as_percent_of_their_mean_size": 31.3}, "LDA against r²SCAN+rVV10": {"on_each_member's_sign": {"agree": 2, "disagree": 0}, "on_each_pair's_order": {"agree": 1, "disagree": 0}, "mean_difference": -5.65, "mean_absolute_difference_as_percent_of_the_mean_size": 6.8, "mean_absolute_difference_in_changes_between_members_as_percent_of_their_mean_size": 5.1}, "HSE06 against r²SCAN+rVV10": {"on_each_member's_sign": {"agree": 2, "disagree": 0}, "on_each_pair's_order": {"agree": 1, "disagree": 0}, "mean_difference": -6.75, "mean_absolute_difference_as_percent_of_the_mean_size": 8.1, "mean_absolute_difference_in_changes_between_members_as_percent_of_their_mean_size": 29.3}}}, {"quantity": "the barrier to uniform reversal across the cation planes, in meV per formula unit", "methods_and_checks": ["DFT, from structures that the learned potential PET-MAD proposed. Each semilocal functional has its own relaxations, and any other method is a single point on those of r²SCAN+rVV10. A film is a bulk cell, strained from its own composition's stress-free polar phase. A barrier is its top over the starting state, so it leaves out the larger climb from any lower structure on the way. Barriers have no measured values. The nearest checks against measurements follow, for r²SCAN+rVV10. The steepest slope of a uniform reversal's energy against its polarisation, on the route where it's least, against the coercive fields along c of (111) HfO2 films with Ce, Y or Zr: 7.7 times as large on 5 values (mark 50%). This missed our marks. Films switch by nuclei and moving walls."], "members": [{"member": "n = 0 (Hf32O64)", "r²SCAN+rVV10": 169.9, "r²SCAN": 184.3, "PBEsol": 172.6, "LDA": 168.7, "HSE06": 202.0, "RPA@r²SCAN": 181.5}, {"member": "n = 1 (Hf31BaO63)", "r²SCAN+rVV10": 160.2, "r²SCAN": 172.1, "PBEsol": 160.2, "LDA": 156.7, "HSE06": 185.9}, {"member": "n = 2 (Hf30Ba2O62)", "r²SCAN+rVV10": 141.4, "r²SCAN": 150.1, "PBEsol": 140.0, "LDA": 139.4, "HSE06": 160.8}], "agreement": {"margin": 2.0, "all methods": {"on_each_member's_sign": {"agree": 3, "disagree": 0}, "on_each_pair's_order": {"agree": 3, "disagree": 0}}, "r²SCAN against r²SCAN+rVV10": {"on_each_member's_sign": {"agree": 3, "disagree": 0}, "on_each_pair's_order": {"agree": 3, "disagree": 0}, "mean_difference": 11.7, "mean_absolute_difference_as_percent_of_the_mean_size": 7.4, "mean_absolute_difference_in_changes_between_members_as_percent_of_their_mean_size": 20.0}, "PBEsol against r²SCAN+rVV10": {"on_each_member's_sign": {"agree": 3, "disagree": 0}, "on_each_pair's_order": {"agree": 3, "disagree": 0}, "mean_difference": 0.433, "mean_absolute_difference_as_percent_of_the_mean_size": 0.9, "mean_absolute_difference_in_changes_between_members_as_percent_of_their_mean_size": 14.4}, "LDA against r²SCAN+rVV10": {"on_each_member's_sign": {"agree": 3, "disagree": 0}, "on_each_pair's_order": {"agree": 3, "disagree": 0}, "mean_difference": -2.23, "mean_absolute_difference_as_percent_of_the_mean_size": 1.4, "mean_absolute_difference_in_changes_between_members_as_percent_of_their_mean_size": 8.1}, "HSE06 against r²SCAN+rVV10": {"on_each_member's_sign": {"agree": 3, "disagree": 0}, "on_each_pair's_order": {"agree": 3, "disagree": 0}, "mean_difference": 25.7, "mean_absolute_difference_as_percent_of_the_mean_size": 16.4, "mean_absolute_difference_in_changes_between_members_as_percent_of_their_mean_size": 44.6}}}, {"quantity": "the barrier on the lowest free path found, in meV per formula unit", "methods_and_checks": ["DFT, from structures that the learned potential PET-MAD proposed. Each semilocal functional has its own relaxations, and any other method is a single point on those of r²SCAN+rVV10. A film is a bulk cell, strained from its own composition's stress-free polar phase. A barrier is its top over the starting state, so it leaves out the larger climb from any lower structure on the way. On a free path the rows of atoms needn't reverse in step, so its barrier depends on the cell's size. The main method is r²SCAN+rVV10. The other methods have only the saddle that is highest in the main one. Barriers have no measured values. The nearest checks against measurements follow, for r²SCAN+rVV10. The steepest slope of a uniform reversal's energy against its polarisation, on the route where it's least, against the coercive fields along c of (111) HfO2 films with Ce, Y or Zr: 7.7 times as large on 5 values (mark 50%). This missed our marks. Films switch by nuclei and moving walls."], "members": [{"member": "n = 0 (Hf32O64)", "r²SCAN+rVV10": 38.2, "r²SCAN": 38.5, "PBEsol": 34.8, "LDA": 37.0, "HSE06": 40.7}, {"member": "n = 1 (Hf31BaO63)", "r²SCAN+rVV10": 36.6, "r²SCAN": 37.5, "PBEsol": 34.5, "LDA": 35.8, "HSE06": 39.0}, {"member": "n = 2 (Hf30Ba2O62)", "note": "Not every route had a reversed state to search towards.", "r²SCAN+rVV10": 25.4, "r²SCAN": 30.6, "PBEsol": 26.4, "LDA": 24.6, "HSE06": 31.7}], "agreement": {"margin": 2.0, "all methods": {"on_each_member's_sign": {"agree": 3, "disagree": 0}, "on_each_pair's_order": {"agree": 2, "disagree": 0, "too_close_to_tell": 1}}, "r²SCAN against r²SCAN+rVV10": {"on_each_member's_sign": {"agree": 3, "disagree": 0}, "on_each_pair's_order": {"agree": 2, "disagree": 0, "too_close_to_tell": 1}, "mean_difference": 2.13, "mean_absolute_difference_as_percent_of_the_mean_size": 6.4, "mean_absolute_difference_in_changes_between_members_as_percent_of_their_mean_size": 38.3}, "PBEsol against r²SCAN+rVV10": {"on_each_member's_sign": {"agree": 3, "disagree": 0}, "on_each_pair's_order": {"agree": 2, "disagree": 0, "too_close_to_tell": 1}, "mean_difference": -1.5, "mean_absolute_difference_as_percent_of_the_mean_size": 6.5, "mean_absolute_difference_in_changes_between_members_as_percent_of_their_mean_size": 34.4}, "LDA against r²SCAN+rVV10": {"on_each_member's_sign": {"agree": 3, "disagree": 0}, "on_each_pair's_order": {"agree": 2, "disagree": 0, "too_close_to_tell": 1}, "mean_difference": -0.933, "mean_absolute_difference_as_percent_of_the_mean_size": 2.8, "mean_absolute_difference_in_changes_between_members_as_percent_of_their_mean_size": 3.1}, "HSE06 against r²SCAN+rVV10": {"on_each_member's_sign": {"agree": 3, "disagree": 0}, "on_each_pair's_order": {"agree": 2, "disagree": 0, "too_close_to_tell": 1}, "mean_difference": 3.73, "mean_absolute_difference_as_percent_of_the_mean_size": 11.2, "mean_absolute_difference_in_changes_between_members_as_percent_of_their_mean_size": 30.5}}}, {"quantity": "the polarisation that reverses by the tetragonal structure, in μC/cm²", "methods_and_checks": ["DFT, from structures that the learned potential PET-MAD proposed. Each semilocal functional has its own relaxations, and any other method is a single point on those of r²SCAN+rVV10. A film is a bulk cell, strained from its own composition's stress-free polar phase. The nearest checks against measurements follow, for r²SCAN+rVV10. The polarisation by the tetragonal route, against spontaneous ones inferred from Y-doped HfO2 films: 12% off on 3 values (mark 20%). This met our marks. That polarisation, against √3 times the remanent one of (111) HfO2 films with Ce, Y or Zr: 2.1 times as large on 5 values (mark 20%); the changes are 46% off; 2 of 2 go the right way. This missed our marks. A remanent value counts only the part of a film that is polar and switches."], "members": [{"member": "n = 0 (Hf32O64)", "r²SCAN+rVV10": 54.0, "r²SCAN": 52.1, "PBEsol": 54.4, "LDA": 56.8}, {"member": "n = 1 (Hf31BaO63)", "r²SCAN+rVV10": 48.6, "r²SCAN": 46.7, "PBEsol": 48.9, "LDA": 50.6}, {"member": "n = 2 (Hf30Ba2O62)", "note": "No value, as the reversed state relaxed to a structure nearer to the tetragonal phase."}], "agreement": {"margin": 0.3, "all methods": {"on_each_member's_sign": {"agree": 2, "disagree": 0}, "on_each_pair's_order": {"agree": 1, "disagree": 0}}, "r²SCAN against r²SCAN+rVV10": {"on_each_member's_sign": {"agree": 2, "disagree": 0}, "on_each_pair's_order": {"agree": 1, "disagree": 0}, "mean_difference": -1.9, "mean_absolute_difference_as_percent_of_the_mean_size": 3.7, "mean_absolute_difference_in_changes_between_members_as_percent_of_their_mean_size": 0.0}, "PBEsol against r²SCAN+rVV10": {"on_each_member's_sign": {"agree": 2, "disagree": 0}, "on_each_pair's_order": {"agree": 1, "disagree": 0}, "mean_difference": 0.35, "mean_absolute_difference_as_percent_of_the_mean_size": 0.7, "mean_absolute_difference_in_changes_between_members_as_percent_of_their_mean_size": 1.9}, "LDA against r²SCAN+rVV10": {"on_each_member's_sign": {"agree": 2, "disagree": 0}, "on_each_pair's_order": {"agree": 1, "disagree": 0}, "mean_difference": 2.4, "mean_absolute_difference_as_percent_of_the_mean_size": 4.7, "mean_absolute_difference_in_changes_between_members_as_percent_of_their_mean_size": 14.8}}}, {"quantity": "the polarisation that reverses across the cation planes, in μC/cm²", "methods_and_checks": ["DFT, from structures that the learned potential PET-MAD proposed. Each semilocal functional has its own relaxations, and any other method is a single point on those of r²SCAN+rVV10. A film is a bulk cell, strained from its own composition's stress-free polar phase. The nearest checks against measurements follow, for r²SCAN+rVV10. The polarisation by the tetragonal route, against spontaneous ones inferred from Y-doped HfO2 films: 12% off on 3 values (mark 20%). This met our marks. That polarisation, against √3 times the remanent one of (111) HfO2 films with Ce, Y or Zr: 2.1 times as large on 5 values (mark 20%); the changes are 46% off; 2 of 2 go the right way. This missed our marks. A remanent value counts only the part of a film that is polar and switches."], "members": [{"member": "n = 0 (Hf32O64)", "r²SCAN+rVV10": 68.1, "r²SCAN": 69.3, "PBEsol": 67.7, "LDA": 67.4}, {"member": "n = 1 (Hf31BaO63)", "r²SCAN+rVV10": 64.9, "r²SCAN": 66.3, "PBEsol": 64.9, "LDA": 64.5}, {"member": "n = 2 (Hf30Ba2O62)", "r²SCAN+rVV10": 61.1, "r²SCAN": 62.9, "PBEsol": 61.6, "LDA": 61.0}], "agreement": {"margin": 0.3, "all methods": {"on_each_member's_sign": {"agree": 3, "disagree": 0}, "on_each_pair's_order": {"agree": 3, "disagree": 0}}, "r²SCAN against r²SCAN+rVV10": {"on_each_member's_sign": {"agree": 3, "disagree": 0}, "on_each_pair's_order": {"agree": 3, "disagree": 0}, "mean_difference": 1.47, "mean_absolute_difference_as_percent_of_the_mean_size": 2.3, "mean_absolute_difference_in_changes_between_members_as_percent_of_their_mean_size": 8.6}, "PBEsol against r²SCAN+rVV10": {"on_each_member's_sign": {"agree": 3, "disagree": 0}, "on_each_pair's_order": {"agree": 3, "disagree": 0}, "mean_difference": 0.0333, "mean_absolute_difference_as_percent_of_the_mean_size": 0.5, "mean_absolute_difference_in_changes_between_members_as_percent_of_their_mean_size": 12.9}, "LDA against r²SCAN+rVV10": {"on_each_member's_sign": {"agree": 3, "disagree": 0}, "on_each_pair's_order": {"agree": 3, "disagree": 0}, "mean_difference": -0.4, "mean_absolute_difference_as_percent_of_the_mean_size": 0.6, "mean_absolute_difference_in_changes_between_members_as_percent_of_their_mean_size": 8.6}}}]}